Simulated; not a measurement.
{"material": "amorphous La₄₀Zr₃₁Ti₂₉ oxide", "family": "optical oxide films and glasses", "design": {"base": "La", "second": "Ti", "second_percent": 29, "third": "Zr", "third_percent": 31, "fourth": null, "fourth_percent": 0}, "nominal_atomic_percent": {"La": 14.29, "O": 64.29, "Ti": 10.36, "Zr": 11.07}, "method": "One cell of this glass, which learned potentials quenched from the melt and DFT then relaxed. One cell's values scatter about the glass's. Springs kept the hot anions from pairing. So fast a quench leaves more disorder than a real glass has, and the composition may really crystallise or unmix. VASP then calculated the cells in r²SCAN+rVV10 at one k-point, without spin. A cell counts as relaxed if no force is over 0.15 eV/Å. A learned potential proposes how the ions follow a strain or a field, and directions in which it slides are pinned. That can leave one cell's modulus a fifth too high. The moduli are Voigt's averages, an upper bound. Neighbours are counted within 1.32 times the cation's usual distance to its three nearest anions, and their means are over the cations. The mean bond length averages each kind of bond's median. The formation energy is from the elements' crystals and molecules, whose runs had their own cutoff and k-meshes, with no correction. The electrons' responses are plain r²SCAN's. The spectrum is of independent electrons on a finer mesh, with the empty bands raised by HSE06's shift. Tauc's line is fitted where α is 30,000 to 200,000 per cm, and no gap is given where it ends well below the cells' lowest transitions. The index is at 633 nm, from ε∞ in a finite field, with that spectrum's dispersion.", "check_against_measurements": {"summary": "Against measurements on dense films and bulk glasses of oxides and oxynitrides, this method's mean error, and its root-mean-square error in a change, were: density 1% low and 5% (45 cases); Young's modulus 18% low and 21% (29 cases); index 1% high and 3% (34 cases); dielectric constant κ 3% low and 37% (76 cases); Tauc gap 13% low and 23% (31 cases, and 1 with no value). Over amorphous materials of all sorts, they were 1% high and 2% for 50 bond lengths, and 1% high and 13% for 53 coordination numbers. No formation energy or thermal conductivity was compared.", "properties": {"density": {"bar": "met", "least_change_taken_as_resolved": "12%"}, "Young's modulus": {"bar": "missed, with an error in a change of 21% (23% among films), against a bar of 11% and 64% for predicting no change", "least_change_taken_as_resolved": "26%"}, "refractive index": {"bar": "missed, with an error in a change of 4.1% among films, against a bar of 3.5% and 19% for predicting no change", "least_change_taken_as_resolved": "7%"}, "dielectric constant κ": {"bar": "missed, with an error in a change of 37% (45% among films), against a bar of 15% and 90% for predicting no change", "least_change_taken_as_resolved": "57%"}, "Tauc gap": {"bar": "missed, with an error in a change of 23%, against a bar of 9% and 39% for predicting no change", "least_change_taken_as_resolved": "26%"}, "mean bond length": {"bar": "missed, with an error in a change of 2.7% among films, against a bar of 2% and 22% for predicting no change", "least_change_taken_as_resolved": "4%"}, "mean coordination number": {"bar": "missed, with an error in a change of 13% (15% among films), against a bar of 10% and 69% for predicting no change", "least_change_taken_as_resolved": "17%"}}}, "known_limit": "In the comparison with measurements, five of nine films with much La or Zr had a calculated κ of 1.6 to 1.8 times the measured one, though two of LaLuO₃ had a third too little. So a rise in κ that comes from adding either may not be real.", "atoms_in_the_cell": {"La": 14, "O": 63, "Ti": 10, "Zr": 11}, "density_g_per_cm3": 5.428, "youngs_modulus_gpa": 89.981, "mean_coordination": 6.457, "mean_bond_length_angstrom": 2.263, "formation_energy_ev_per_atom": -3.624, "static_dielectric_constant": 22.988, "refractive_index": 2.149, "tauc_gap_ev": 4.638, "bulk_modulus_gpa": 99.539, "shear_modulus_gpa": 33.343, "electronic_dielectric_constant": 4.448, "hse06_gap_between_levels_at_gamma_ev": 4.643, "failures": [], "structure_from_the_learned_potential": {"cubic_cell_side_angstrom": 11.112, "positions_angstrom": {"La": [[10.235, 6.442, 6.072], [6.987, 7.662, 8.111], [2.619, 2.556, 1.869], [4.203, 6.157, 5.884], [7.25, 0.411, 8.204], [1.695, 8.407, 4.98], [7.74, 10.793, 4.31], [3.85, 10.002, 2.659], [10.152, 8.208, 2.133], [9.817, 3.664, 8.753], [4.631, 2.004, 5.118], [9.604, 2.949, 2.112], [5.574, 4.598, 2.176], [0.857, 11.079, 10.671]], "O": [[5.21, 6.053, 8.324], [0.497, 8.835, 9.517], [7.765, 9.922, 1.695], [9.049, 1.949, 7.124], [4.449, 3.63, 9.158], [5.457, 2.178, 0.836], [2.774, 10.176, 0.336], [0.291, 6.864, 3.658], [2.837, 10.079, 8.576], [7.596, 0.591, 10.845], [0.826, 9.662, 3.103], [0.553, 8.317, 7.048], [3.04, 1.952, 10.572], [7.292, 8.772, 10.523], [3.504, 5.411, 1.266], [8.588, 5.962, 4.498], [1.518, 5.957, 6.087], [0.614, 10.64, 5.827], [5.805, 8.584, 2.994], [0.773, 6.638, 0.885], [6.737, 2.55, 9.205], [5.496, 9.369, 8.354], [5.39, 10.295, 0.8], [2.277, 5.126, 10.039], [7.947, 1.413, 2.329], [10.206, 10.067, 0.625], [10.968, 5.802, 9.063], [9.406, 7.252, 10.981], [5.947, 5.354, 10.992], [9.359, 7.88, 8.023], [1.697, 4.164, 3.76], [3.149, 7.744, 9.648], [1.461, 2.789, 7.55], [9.188, 10.39, 9.19], [0.924, 4.155, 1.442], [3.498, 3.94, 6.071], [4.893, 7.886, 0.273], [10.483, 4.1, 6.289], [7.888, 5.383, 6.936], [8.671, 10.273, 6.537], [5.896, 0.142, 6.211], [3.166, 0.769, 6.671], [8.702, 8.662, 4.056], [3.71, 9.711, 4.938], [7.485, 7.036, 1.788], [0.405, 0.38, 8.276], [8.494, 3.255, 4.56], [7.956, 5.137, 9.346], [9.766, 1.002, 4.268], [0.528, 3.122, 10.077], [7.813, 4.289, 1.679], [5.021, 0.47, 9.455], [6.28, 7.784, 5.853], [0.416, 1.375, 1.91], [4.327, 3.156, 3.256], [3.125, 6.883, 3.776], [9.807, 4.506, 0.081], [2.609, 0.875, 3.519], [6.075, 5.469, 4.372], [6.225, 3.544, 6.395], [5.667, 0.415, 3.145], [3.249, 8.133, 6.916], [0.666, 2.026, 5.323]], "Ti": [[5.076, 2.092, 10.152], [6.485, 8.576, 1.192], [7.475, 4.628, 5.329], [2.097, 8.451, 8.359], [0.536, 5.058, 11.062], [8.514, 10.163, 10.957], [10.386, 7.448, 9.491], [1.369, 0.951, 6.819], [6.548, 0.713, 1.479], [9.788, 2.406, 5.586]], "Zr": [[8.047, 5.631, 0.22], [7.124, 7.401, 4.068], [6.326, 4.332, 8.295], [0.625, 0.434, 3.701], [10.312, 9.893, 7.515], [1.795, 5.86, 2.646], [4.121, 6.108, 10.538], [4.286, 10.085, 6.804], [4.298, 9.634, 10.242], [2.369, 3.291, 9.251], [1.545, 4.018, 5.751]]}}, "structure_relaxed_by_dft": {"cubic_cell_side_angstrom": 11.07, "positions_angstrom": {"La": [[10.065, 6.508, 5.778], [7.013, 7.659, 8.116], [2.708, 2.624, 1.765], [4.175, 6.083, 6.025], [7.225, 0.433, 8.156], [1.687, 8.455, 4.999], [7.742, 10.677, 4.22], [3.84, 9.749, 2.653], [10.214, 8.238, 2.06], [9.883, 3.675, 8.668], [4.483, 1.738, 4.93], [9.555, 2.812, 2.031], [5.629, 4.645, 2.195], [0.986, 0.051, 10.601]], "O": [[5.207, 6.082, 8.293], [0.534, 8.726, 9.551], [7.974, 9.583, 1.686], [9.103, 1.948, 7.094], [4.497, 3.764, 9.286], [5.38, 2.179, 0.81], [2.868, 10.19, 0.383], [0.286, 6.859, 3.618], [2.803, 10.045, 8.642], [7.564, 0.51, 10.836], [0.891, 9.658, 3.043], [0.596, 8.366, 7.052], [3.038, 1.998, 10.34], [7.166, 8.632, 10.496], [3.513, 5.255, 1.274], [8.429, 5.715, 4.337], [1.392, 6.057, 5.961], [0.54, 10.673, 5.766], [5.931, 8.651, 3.075], [0.863, 6.593, 0.895], [6.698, 2.534, 9.131], [5.477, 9.328, 8.344], [5.479, 10.219, 0.852], [2.3, 5.121, 9.99], [7.924, 1.231, 2.286], [10.22, 10.128, 0.505], [11.015, 5.76, 9.049], [9.389, 7.238, 10.944], [5.987, 5.393, 10.933], [9.374, 7.784, 7.897], [2.172, 4.298, 3.911], [3.237, 7.713, 9.619], [0.985, 2.815, 7.561], [9.0, 10.161, 9.081], [0.88, 4.155, 1.63], [3.101, 4.111, 6.929], [4.791, 7.834, 0.475], [10.366, 4.148, 5.976], [7.862, 5.244, 6.87], [8.627, 10.29, 6.419], [5.828, 0.197, 6.239], [3.018, 0.906, 6.819], [8.795, 8.423, 4.189], [3.642, 9.942, 5.005], [7.348, 6.847, 1.833], [0.32, 0.315, 8.269], [8.184, 3.022, 4.62], [7.979, 5.174, 9.275], [9.781, 1.045, 4.122], [0.652, 3.169, 10.071], [7.782, 4.125, 1.55], [5.0, 0.445, 9.393], [6.285, 7.724, 5.892], [0.492, 1.376, 1.802], [4.486, 3.065, 3.205], [3.133, 7.192, 3.594], [9.821, 4.445, 0.056], [2.673, 0.922, 3.412], [5.902, 5.517, 4.398], [5.88, 3.687, 6.37], [5.632, 0.379, 3.154], [3.262, 8.15, 6.9], [0.716, 2.093, 5.185]], "Ti": [[5.001, 2.091, 10.082], [6.515, 8.432, 1.206], [7.3, 4.516, 5.314], [2.091, 8.412, 8.379], [0.59, 4.945, 0.001], [8.496, 10.054, 10.91], [10.366, 7.378, 9.419], [1.217, 1.031, 6.805], [6.417, 0.744, 1.465], [9.705, 2.402, 5.49]], "Zr": [[8.057, 5.576, 0.193], [7.081, 7.325, 4.098], [6.312, 4.341, 8.286], [0.696, 0.486, 3.62], [10.236, 9.844, 7.447], [1.869, 5.912, 2.659], [4.124, 6.048, 10.507], [4.213, 10.142, 6.904], [4.356, 9.556, 10.242], [2.431, 3.415, 8.956], [1.436, 4.09, 5.782]]}}, "run_times": ["melt and quench on the learned potential PET-MAD-S 1.6 (with VASP's single points, to correct its pressure), 6 runs (98 to 101 atoms): 9,253 to 28,513 s each on 4 vCPUs (AMD EPYC).", "r²SCAN+rVV10 relaxation in VASP, 6 runs (98 to 101 atoms): 583 to 2,327 s each on 16 vCPUs (AMD EPYC, Intel Xeon).", "r²SCAN response to a field in VASP, 4 runs (98 to 101 atoms): 2,207 to 5,908 s each on 16 vCPUs (AMD EPYC).", "r²SCAN+rVV10 force constants in VASP, 4 runs (98 to 101 atoms): 856 to 2,237 s each on 16 vCPUs (AMD EPYC, Intel Xeon).", "r²SCAN+rVV10 elastic constants in VASP, 6 runs (98 to 101 atoms): 1,420 to 4,365 s each on 16 vCPUs (AMD EPYC, Intel Xeon).", "HSE06 levels in VASP, 4 runs (98 to 101 atoms): 242 to 692 s each on 16 vCPUs (AMD EPYC, Intel Xeon).", "r²SCAN optical spectrum in VASP, 4 runs (98 to 101 atoms): 694 to 1,400 s each on 16 vCPUs (AMD EPYC, Intel Xeon)."]}